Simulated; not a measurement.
{"formula": "Hf2TiFe", "space_group": "Imm2", "property": "orbital make-up of the electronic states", "method": {"name": "r²SCAN, with Löwdin's projections of the states", "program": "our DFT code", "known_error": "In our tests on 61 crystals, our DFT code and VASP agreed within 0.05 eV on a centre and 1 point on a share nine times in ten, but another choice of orbitals often changes a share by 10 to 60% of itself, and typically moves a centre by 0.1 eV, or by 0.3 for an early metal's d and 0.7 for a metal's p."}, "notes": ["Our DFT code projects the states on free atoms' orbitals, made orthogonal by Löwdin's method, and our own script averages over energy, so counts and shares are approximate.", "A shell's centre is the mean energy of the middle 80% of its filled states, over all its element's atoms, and its marks are the means around their 10% and 90% points. Its count includes its share of the bonds, so a formally empty shell has one too.", "Energies are from the Fermi level, and states are counted down to −12 eV, or −17 for Hf 5d and Ti 3d. A shell may have gaps between its marks, so its centre is a mean and needn't be a level. Weight in a distant band can pull a mark far out, and the centre too.", "Densities of states are of both spins, and are converged to about 5%, except beside narrow peaks and in dips. Those at the Fermi level are averaged over about 0.1 eV, so beside a steep edge they take in its tail.", "The rest of the states lies in shells that aren't named, such as most elements' outer s, or in no orbital, as between the atoms. Most metals' empty p shells aren't projected on, so their neighbours' counts and shares take in part of that weight.", "These states are calculated without spin–orbit coupling, which would split Hf 5d.", "The remaining notes are on the crystal's structure and ground state.", "r²SCAN puts the magnetic metals Cr, Fe and Co too low in energy beside many of their compounds, so one that has been made can seem unstable, most of all where that element is among its competing phases.", "r²SCAN can give a metal moments that are too large, or that the real one lacks, and can choose the wrong order."], "structure": {"cell": {"a": 3.201, "b": 4.653, "c": 9.509}, "sites": [["Hf", "2a", 0, 0, 0], ["Hf", "2b", 0, 0.5, 0.2162], ["Ti", "2a", 0, 0, 0.4254], ["Fe", "2b", 0, 0.5, 0.7253]], "relaxed_in": "r²SCAN", "starting_structure": "a calculated one from the Alexandria database"}, "values": {"filled_shells": {"Hf 5d": {"electrons_per_atom": 3.1, "centre_eV": -2.03, "lower_mark_eV": -3.7, "upper_mark_eV": -0.6}, "Ti 3d": {"electrons_per_atom": 2.9, "centre_eV": -1.65, "lower_mark_eV": -3.3, "upper_mark_eV": -0.4}, "Fe 3d": {"electrons_per_atom": 6.9, "centre_eV": -1.92, "lower_mark_eV": -3.2, "upper_mark_eV": -0.9}}, "states_at_the_fermi_level_per_eV_per_atom": 0.71, "mean_states_per_eV_per_atom_in_ranges_from_the_fermi_level": {"−1.5 to 0 eV": 1.13, "−0.3 to 0 eV": 0.66, "0 to 0.3 eV": 0.9, "0 to 1.5 eV": 1.06}, "shares_at_the_fermi_level_percent": {"Hf 5d": 45, "Ti 3d": 28, "Fe 3d": 14, "the rest": 13}, "states_at_the_fermi_level_per_eV_per_atom_of_its_element": {"Hf 5d": 0.64, "Ti 3d": 0.79, "Fe 3d": 0.41}}, "ground_state": {"method": "r²SCAN", "program": "our DFT code", "energy_above_hull_meV_per_atom": 78, "magnetic_order": "antiferromagnetic"}, "notes_on_the_results": {"notes": ["Within 1.5 eV of the Fermi level the density of states, per eV and atom and averaged over about 0.1 eV, is highest (1.85) at −1.35 eV. Within 1.5 eV of the Fermi level it is lowest (0.65) at −0.20 eV."]}, "run_times": {"this_property": ["Our DFT code, r²SCAN single point with density of states (16 atoms, 264 k-points, 1,120-point k-mesh for the density of states, spin-polarised): 16 min on 16 vCPUs (Intel Xeon)."]}}